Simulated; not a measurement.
{"formula": "BiNbO4", "space_group": "Pnna", "property": "thermal expansion", "method": {"name": "the quasi-harmonic approximation to first order (Grüneisen's relation), by finite displacements in r²SCAN", "program": "The DFT code for the forces and stresses, with our own scripts for the phonons and their sums", "known_error": "In our test of r²SCAN on 31 insulators without moments, mostly simple and all bonded in three dimensions, which left out unsettled results, the mean coefficient near 300 K was typically 9% from the measured one, and nine in ten were within 20%."}, "notes": ["Wavevectors q are in the reciprocal axes of the conventional cell.", "The vibrations are calculated without spin–orbit coupling, which can shift them with such heavy atoms.", "The remaining notes are on the crystal's structure and ground state.", "With spin–orbit coupling a gap in r²SCAN is usually too narrow, so it needn't be nearer the real one than the gap without."], "structure": {"cell": {"a": 5.71, "b": 11.728, "c": 5.016}, "sites": [["Bi", "4c", 0.25, 0, 0.2183], ["Nb", "4d", 0.6511, 0.25, 0.25], ["O", "8e", 0.0826, 0.0985, 0.914], ["O", "8e", 0.1429, 0.6943, 0.0041]], "relaxed_in": "r²SCAN", "starting_structure": "a measured one from the Crystallography Open Database"}, "values": {"mean_linear_expansion_at_300_K_1e-6_per_K": null}, "ground_state": {"method": "r²SCAN", "program": "dft", "energy_above_hull_meV_per_atom": 0, "magnetic_order": "none"}, "notes_on_the_results": {"notes": ["The expansion isn't settled, since its modes vary too much over the zone: a set of wavevectors and a finer one give mean linear coefficients of 3.0 and 3.7 × 10⁻⁶/K, and differ by up to 1.9 along an axis. The numbers that follow may be far off, and aren't counted as results. The phonons are frozen waves at 9 special wavevectors, in supercells of up to 96 atoms, with the crystal pulled and pushed by up to 0.8%. As a check, a set that samples the zone more coarsely (4 special wavevectors, in supercells of up to 48 atoms) gives a mean coefficient of 3.0 × 10⁻⁶/K and a mean Grüneisen parameter of 0.33. Along an axis the two sets' coefficients differ by up to 1.9 × 10⁻⁶/K. Both sets were chosen from the lattice alone, since none of the learned potentials could guide the choice.", "At 300 K the mean linear coefficient is 3.7 × 10⁻⁶/K: 6.2 along a, 0.5 along b and 4.4 along c. The mean coefficient is 2.9 at 200 K, 4.1 at 400 K, 4.3 at 500 K, 4.5 at 700 K, 4.7 at 1000 K and 4.7 at 1300 K, and averages 4.4 from 300 to 1000 K. The modes and the stiffness are kept as at 0 K, so above 300 K a real crystal's coefficient usually rises further than these do. At 100 K these wavevectors give 1.6, which may be far off, since they stand poorly for the lowest modes.", "At 300 K the coefficient is the mean Grüneisen parameter, 0.41, times the heat capacity, 2.33 J/(K cm³), over three times the bulk modulus, 87.0 GPa by Reuss's bound, all at the volume that zero-point motion gives at 0 K. The first two multiply to the thermal pressure coefficient, by which the pressure rises at fixed volume: 0.96 MPa/K. The full quasi-harmonic approximation, which lets the crystal soften as it swells and here, as a simplification, takes each frequency as a straight line in the strain, gives 3.7 × 10⁻⁶/K, and in insulators tends to overshoot.", "The lowest third of the modes, at 114 cm⁻¹ on average and with 46% of their kinetic energy on Bi, have a Grüneisen parameter of 0.33, and add 1.2 × 10⁻⁶/K to the mean coefficient. For the middle third (288 cm⁻¹, 73% on O) those are 0.40 and 1.3, and for the highest (589 cm⁻¹, 93% on O) 0.56 and 1.1. In the coarser set of wavevectors the parameters differ from these by up to 0.21, and the frequencies by up to 1%. Modes with a negative Grüneisen parameter cancel 19% of what the rest adds. In the coarser set that share is 37%.", "If the cell were held, the thermal pressure would grow by 1.29 along a, 0.58 along b and 1.00 along c, in MPa/K. The compliances that turn that into strain, at the volume of 0 K, are S₁₁ = 7.15, S₂₂ = 7.63, S₃₃ = 9.66, S₁₂ = −0.63, S₁₃ = −2.68 and S₂₃ = −3.15 per TPa.", "Zero-point motion changes the static crystal's volume by +0.37%, and warming to 300 K by a further +0.19%, which makes 14.07 Å³ per atom. That takes the bulk modulus from the static crystal's 88.7 GPa to 86.0. The heat capacity at 300 K is 19.7 J/(K·mol of atoms) at constant volume, and 19.7 at constant pressure.", "The calculated modes' frequencies follow, in cm⁻¹ at the volume of 0 K, with each one's Grüneisen parameter under an even pressure in brackets. At q = (0, 1/2, 0), which stands for 6.2% of the zone: 2 × 23 (−12), 2 × 30 (3.93), 2 × 61 (0.56), 2 × 64 (1.20), 2 × 94 (−2.12), 2 × 99 (−0.19), 2 × 114 (0.85), 2 × 125 (0.07), 2 × 140 (0.63), 2 × 160 (−0.23), 2 × 163 (−1.27), 2 × 183 (1.63), 2 × 201 (−0.19), 2 × 232 (0.10), 2 × 233 (0.48), 2 × 249 (0.14), 2 × 270 (−1.01), 2 × 273 (0.27), 2 × 292 (0.57), 2 × 322 (1.27), 2 × 326 (0.41), 2 × 347 (0.45), 2 × 374 (0.83), 2 × 382 (0.17), 2 × 391 (0.94), 2 × 416 (0.81), 2 × 428 (0.06), 2 × 480 (0.62), 2 × 517 (0.70), 2 × 590 (0.79), 2 × 613 (0.95), 2 × 618 (0.13), 2 × 669 (0.57), 2 × 720 (0.58), 2 × 767 (0.46), 2 × 881 (0.31). At q = (1/4, 1/2, 0), which stands for 12.5% of the zone: 2 × 46 (2.76), 2 × 52 (0.18), 2 × 65 (1.33), 2 × 73 (0.84), 2 × 116 (−0.59), 2 × 118 (0.79), 2 × 119 (1.00), 2 × 123 (0.20), 2 × 133 (0.01), 2 × 152 (0.28), 2 × 169 (−0.49), 2 × 184 (0.62), 2 × 193 (−0.32), 2 × 229 (0.12), 2 × 231 (0.79), 2 × 254 (0.38), 2 × 263 (0.42), 2 × 277 (0.62), 2 × 298 (−0.49), 2 × 319 (0.63), 2 × 320 (0.97), 2 × 334 (0.61), 2 × 362 (0.89), 2 × 374 (0.17), 2 × 402 (0.41), 2 × 415 (0.77), 2 × 449 (0.43), 2 × 477 (0.56), 2 × 527 (0.71), 2 × 558 (0.61), 2 × 597 (0.72), 2 × 631 (0.81), 2 × 667 (0.51), 2 × 723 (0.50), 2 × 792 (0.31), 2 × 872 (0.31). At q = (1/2, 1/2, 0), which stands for 6.2% of the zone: 4 × 63 (0.37), 4 × 70 (1.67), 4 × 118 (0.86), 4 × 130 (0.28), 4 × 164 (−0.01), 4 × 179 (0.16), 4 × 212 (1.00), 4 × 234 (0.63), 4 × 260 (0.14), 4 × 312 (0.55), 4 × 336 (0.43), 4 × 353 (0.44), 4 × 409 (0.63), 4 × 469 (0.48), 4 × 534 (0.76), 4 × 631 (0.59), 4 × 671 (0.57), 4 × 845 (0.31). At q = (0, 1/2, 1/4), which stands for 12.5% of the zone: 2 × 45 (−0.47), 2 × 49 (−0.16), 2 × 60 (2.05), 2 × 77 (0.63), 2 × 92 (0.48), 2 × 105 (−1.75), 2 × 112 (0.10), 2 × 119 (0.43), 2 × 140 (0.28), 2 × 147 (0.27), 2 × 178 (0.33), 2 × 194 (−0.03), 2 × 213 (0.14), 2 × 222 (0.38), 2 × 246 (0.12), 2 × 251 (1.01), 2 × 262 (−0.78), 2 × 266 (0.11), 2 × 280 (0.25), 2 × 312 (0.91), 2 × 326 (0.70), 2 × 334 (0.70), 2 × 368 (0.44), 2 × 377 (0.69), 2 × 390 (0.72), 2 × 420 (0.57), 2 × 431 (0.32), 2 × 467 (0.63), 2 × 508 (0.78), 2 × 575 (0.64), 2 × 599 (0.96), 2 × 638 (0.21), 2 × 679 (0.44), 2 × 726 (0.42), 2 × 790 (0.41), 2 × 872 (0.33). At q = (1/4, 1/2, 1/4), which stands for 25.0% of the zone: 2 × 46 (−0.20), 2 × 56 (0.91), 2 × 63 (1.90), 2 × 79 (0.88), 2 × 109 (0.27), 2 × 116 (−0.14), 2 × 125 (−0.21), 2 × 128 (1.02), 2 × 139 (−1.13), 2 × 147 (0.66), 2 × 170 (0.22), 2 × 197 (−0.05), 2 × 207 (0.00), 2 × 215 (0.85), 2 × 235 (0.48), 2 × 251 (−0.03), 2 × 266 (0.20), 2 × 276 (0.15), 2 × 292 (−0.07), 2 × 315 (1.02), 2 × 329 (0.90), 2 × 340 (0.30), 2 × 356 (0.76), 2 × 369 (0.63), 2 × 400 (0.50), 2 × 417 (0.72), 2 × 434 (0.31), 2 × 466 (0.53), 2 × 510 (0.80), 2 × 564 (0.66), 2 × 603 (0.50), 2 × 622 (0.75), 2 × 666 (0.46), 2 × 706 (0.53), 2 × 817 (0.33), 2 × 865 (0.31). At q = (1/2, 1/2, 1/4), which stands for 12.5% of the zone: 2 × 54 (1.22), 2 × 60 (1.69), 2 × 60 (0.72), 2 × 79 (0.63), 2 × 115 (0.17), 2 × 124 (0.69), 2 × 125 (1.20), 2 × 137 (0.29), 2 × 155 (−0.36), 2 × 159 (−0.11), 2 × 170 (0.54), 2 × 189 (−0.15), 2 × 195 (−0.12), 2 × 212 (0.44), 2 × 233 (0.44), 2 × 254 (0.23), 2 × 267 (0.19), 2 × 274 (0.02), 2 × 308 (0.86), 2 × 318 (0.82), 2 × 328 (0.40), 2 × 338 (0.17), 2 × 363 (0.69), 2 × 364 (0.94), 2 × 397 (0.64), 2 × 408 (0.48), 2 × 449 (0.42), 2 × 462 (0.45), 2 × 512 (0.85), 2 × 552 (0.62), 2 × 610 (0.31), 2 × 621 (0.74), 2 × 655 (0.54), 2 × 682 (0.75), 2 × 846 (0.30), 2 × 848 (0.30). At q = (0, 1/2, 1/2), which stands for 6.2% of the zone: 2 × 43 (−0.15), 2 × 60 (1.20), 2 × 61 (2.35), 2 × 92 (0.38), 2 × 100 (−0.32), 2 × 109 (0.51), 2 × 116 (−1.01), 2 × 126 (−0.79), 2 × 133 (0.50), 2 × 150 (0.14), 2 × 185 (−0.31), 2 × 211 (1.43), 2 × 224 (0.17), 2 × 228 (0.99), 2 × 237 (0.48), 2 × 247 (−0.69), 2 × 254 (0.48), 2 × 255 (0.12), 2 × 280 (0.73), 2 × 294 (−0.06), 2 × 323 (0.80), 2 × 333 (0.79), 2 × 362 (0.38), 2 × 383 (0.57), 2 × 384 (0.86), 2 × 426 (0.71), 2 × 436 (0.23), 2 × 451 (0.61), 2 × 509 (0.77), 2 × 567 (0.61), 2 × 595 (1.05), 2 × 658 (0.01), 2 × 679 (0.66), 2 × 692 (0.24), 2 × 843 (0.37), 2 × 844 (0.34). At q = (1/4, 1/2, 1/2), which stands for 12.5% of the zone: 2 × 46 (0.58), 2 × 55 (0.66), 2 × 64 (1.68), 2 × 87 (0.62), 2 × 108 (0.32), 2 × 110 (0.12), 2 × 130 (0.62), 2 × 141 (−0.45), 2 × 142 (−0.56), 2 × 152 (0.60), 2 × 173 (0.89), 2 × 192 (0.01), 2 × 203 (−0.13), 2 × 225 (−0.15), 2 × 228 (0.46), 2 × 248 (−0.44), 2 × 264 (−0.15), 2 × 274 (0.30), 2 × 299 (0.96), 2 × 308 (0.58), 2 × 329 (1.13), 2 × 341 (0.35), 2 × 354 (0.64), 2 × 369 (0.78), 2 × 399 (0.59), 2 × 415 (0.68), 2 × 432 (0.20), 2 × 452 (0.53), 2 × 505 (0.79), 2 × 560 (0.72), 2 × 605 (0.79), 2 × 632 (0.15), 2 × 659 (0.49), 2 × 689 (0.65), 2 × 845 (0.33), 2 × 847 (0.31). At q = (1/2, 1/2, 1/2), which stands for 6.2% of the zone: 2 × 49 (0.79), 2 × 53 (−0.04), 2 × 59 (1.90), 2 × 88 (0.56), 2 × 117 (0.28), 2 × 117 (0.48), 2 × 128 (0.25), 2 × 131 (−0.64), 2 × 151 (−0.24), 2 × 155 (0.02), 2 × 168 (0.81), 2 × 193 (0.28), 2 × 211 (−0.16), 2 × 213 (−0.49), 2 × 229 (0.41), 2 × 249 (−0.46), 2 × 272 (−0.31), 2 × 280 (0.14), 2 × 318 (0.53), 2 × 320 (1.18), 2 × 328 (1.26), 2 × 333 (0.42), 2 × 363 (0.93), 2 × 375 (0.49), 2 × 395 (0.60), 2 × 402 (0.52), 2 × 430 (0.28), 2 × 448 (0.45), 2 × 502 (0.81), 2 × 563 (0.69), 2 × 600 (0.31), 2 × 606 (0.56), 2 × 646 (0.68), 2 × 683 (0.80), 2 × 847 (0.29), 2 × 849 (0.28).", "In DFT the crystal has no imaginary mode at the wavevectors that were calculated for these numbers, at the volume that it has at rest. But in the learned potentials PET-OMAD, PET-MAD and PET-OMat, which relax the structure in place of DFT, the crystal has imaginary modes of 38i, 57i and 37i cm⁻¹ at rest or under a slight strain. None of the distortions that DFT tried, frozen in with nothing relaxed, lowers its energy noticeably. If it has a very soft mode after all, so few wavevectors miss what that adds. Left out are defects, melting and other changes of phase, and any anharmonicity beyond the modes' shift with strain.", "A separate calculation of its harmonic spectrum, by frozen waves, found no imaginary mode at its own wavevectors.", "The remaining notes are on the crystal's structure and ground state.", "Without spin–orbit coupling, a wide gap in r²SCAN of an oxide of Bi is typically within about 10% of the measured edge of absorption."]}, "run_times": {"this_property": ["The learned potential PET-OMAD, relaxation, and quasi-harmonic phonons in supercells (24-atom unit cell): 5.7 min on 4 vCPUs (Intel Xeon).", "The learned potential PET-MAD, relaxation, and quasi-harmonic phonons in supercells (24-atom unit cell): 9.0 min on 4 vCPUs (Intel Xeon).", "The learned potential PET-OMat, relaxation, and quasi-harmonic phonons in supercells (24-atom unit cell): 5.3 min on 4 vCPUs (Intel Xeon).", "The learned potential PET-MAD, search for soft phonons and shears in small supercells, with nothing relaxed (24-atom unit cell, 8 irreducible q-points): 61 s on 4 vCPUs (Intel Xeon).", "The learned potential PET-OMat, search for soft phonons and shears in small supercells, with nothing relaxed (24-atom unit cell, 8 irreducible q-points): 41 s on 4 vCPUs (Intel Xeon).", "r²SCAN single point, 552 runs: from 11 s (24 atoms, 120 k-points) to 6.5 min (96 atoms, 3×3×3 k-mesh) on 16 vCPUs, summing to 16 h.", "r²SCAN single point, 33 runs: from 22 s to 30 s (both of those: 24 atoms, 64 k-points) on 4 vCPUs, summing to 14 min.", "Together these used 252 vCPU-hours."]}}